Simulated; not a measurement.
{"formula": "Sc4Mo2C3S3", "space_group": "C2/c", "property": "relaxed structure and formation energy", "method": {"name": "r²SCAN", "program": "dft", "known_error": "On compounds other than oxides and halides in our tests, it missed measured formation enthalpies by 0.06 eV per atom and volumes by 1.6% on average. Its competing phases and elements may have used any of our builds. Put on one zero, their energies agreed within 0.13 meV per atom in nine of ten, but about one magnetic run in fifty ended in another state."}, "notes": ["A learned potential took the relaxation's first steps, and DFT finished it. No distortion of lower symmetry was looked for, except any that an order of spins or orbitals brings, so the crystal may be unstable against one.", "The hull is built from a list of measured and predicted phases of these elements, in the same method. Most of those were relaxed by a learned potential and then loosely by DFT, which in a few left the potential's cell as it was.", "In our tests the cohesive energies of 22 transition metals missed by 0.4 eV per atom on average, and a compound carries its elements' errors in proportion.", "A label such as Sc1 counts that element's sites, in the structure's order.", "Our list of phases has no other structure of this formula, so none was compared."], "caution": "Some of these results are doubtful; see the notes after them.", "structure": {"cell": {"a": 9.98, "b": 5.799, "c": 12.124, "beta": 105.55}, "sites": [["Sc", "8f", 0.119, 0.0737, 0.1062], ["Sc", "8f", 0.2102, 0.088, 0.3936], ["Mo", "8f", 0.0638, 0.4093, 0.9158], ["C", "4c", 0.25, 0.25, 0], ["C", "8f", 0.0796, 0.2608, 0.4999], ["S", "4e", 0, 0.8922, 0.25], ["S", "8f", 0.1585, 0.4255, 0.2511]], "relaxed_in": "r²SCAN", "before_relaxation": {"source": "a calculated one from the Open Quantum Materials Database", "space_group": "C2/c", "cell": {"a": 9.964, "b": 5.787, "c": 12.184, "beta": 105.48}, "sites": [["Sc", "8f", 0.1189, 0.0737, 0.1062], ["Sc", "8f", 0.2102, 0.0877, 0.3936], ["Mo", "8f", 0.0631, 0.4097, 0.915], ["C", "4c", 0.25, 0.25, 0], ["C", "8f", 0.0798, 0.2606, 0.5], ["S", "4e", 0, 0.8915, 0.25], ["S", "8f", 0.158, 0.4258, 0.251]]}}, "values": {"formation_energy_eV_per_atom": -1.233, "energy_above_hull_meV_per_atom": 70, "cohesive_energy_eV_per_atom": 6.16, "band_gap_eV": 0.0, "states_at_fermi_level_per_eV_per_atom": 0.08, "unenhanced_sommerfeld_coefficient_mJ_per_K2_per_mol_of_atoms": 0.19, "density_g_per_cm3": 4.95, "volume_Å3_per_atom": 14.08, "magnetic_order": "none", "dimensions_of_bonding": 3, "is_polar": false, "nearest_neighbours_Å": {"Mo–C": 2.08, "Sc–C": 2.29, "Sc–S": 2.57}, "neighbours": {"Sc1 and Sc2": "3 C at 2.29 to 2.32 Å, 3 S at 2.57 to 2.65 Å, 4 Mo at 2.95 to 3.48 Å and 6 Sc at 3.10 to 3.43 Å [ScC₃S₃ octahedron, angles 82 to 96°]", "Mo": "3 C (1 at 2.08 and 2 at 2.15 Å), 3 S (2 at 2.61 and 1 at 2.74 Å), 1 Mo at 2.88 Å and 8 Sc at 2.95 to 3.48 Å [MoC₃S₃ octahedron, angles 72 to 103°]", "C1": "2 Mo at 2.08 Å (180° apart) and 4 Sc (2 at 2.30 and 2 at 2.32 Å)", "C2": "2 Mo at 2.15 Å and 4 Sc (1 at 2.29, 1 at 2.30 and 2 at 2.32 Å)", "S1 and S2": "4 Sc at 2.57 to 2.65 Å and 2 Mo at 2.61 to 2.74 Å"}, "lowest_mixture_of_other_formulas": [{"formula": "Sc3CS2", "space_group": "C2/m", "share_of_atoms": 0.562, "formation_energy_eV_per_atom": -1.777, "structure_is_by_analogy": true}, {"formula": "MoC", "space_group": "P-6m2", "share_of_atoms": 0.292, "formation_energy_eV_per_atom": -0.159, "structure_is_from": "the Materials Project"}, {"formula": "Sc5S6", "space_group": "C2/m", "share_of_atoms": 0.115, "formation_energy_eV_per_atom": -2.213, "structure_is_from": "Alexandria"}, {"formula": "Mo2C", "space_group": "Pbcn", "share_of_atoms": 0.031, "formation_energy_eV_per_atom": -0.132, "structure_is_from": "the Materials Project"}], "energy_above_that_mixture_meV_per_atom": 70}, "notes_on_the_results": {"notes": ["The states at the Fermi level are averaged over about 0.1 eV. Its bands overlap so little that this average may be what gives it most of them, so they and the Sommerfeld coefficient are only rough.", "Through its 3 C and 3 S, each Sc shares a face with 1 Sc, edges with 5 Sc and 4 Mo, and corners with 5 Sc (Sc–C/S–Sc 128 to 180°) and 4 Mo. Through its 3 C and 3 S, Mo shares a face with 1 Mo, edges with 8 Sc and 1 Mo, and corners with 8 Sc and 1 Mo (Mo–C–Mo 180°).", "The formation energy is relative to hcp Sc (ferromagnetic in r²SCAN, unlike the real metal; the moments lower that metal by about 40 meV per Sc atom), bcc Mo, graphite and orthorhombic S₈.", "No lower state came from starting with parallel spins.", "It has no gap, as the valence and conduction bands overlap, by at least 0.20 eV.", "Its bands, in r²SCAN, touch or overlap only slightly, and that functional can close a real gap."]}, "run_times": {"relaxation_and_ground_state": ["The learned potential PET-MAD, first guess at the structure, which DFT may not use (24 atoms): 14 s on 4 vCPUs (AMD EPYC).", "r²SCAN single point (24 atoms, 30 k-points, spin-polarised): 33 s on 4 vCPUs (Intel Xeon).", "r²SCAN single point, 4 runs (24 atoms): from 6 s (96 k-points, light settings) to 19 s (288 k-points) on 16 vCPUs (AMD EPYC), summing to 49 s.", "r²SCAN relaxation (24 atoms, 144 k-points, 6 steps): 16 s on 16 vCPUs (AMD EPYC).", "r²SCAN single point with band energies, 3 runs (24 atoms, 144 k-points): from 12 s (bands at 11 k-points) to 31 s (bands at 219 k-points) on 16 vCPUs (AMD EPYC), summing to 56 s.", "Together these used 35 vCPU-minutes."]}}